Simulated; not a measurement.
{"formula": "LiTaO3", "space_group": "P2_13", "property": "band gap", "method": {"name": "HSE06, without phonons or spin–orbit coupling, but for the values that name the coupling", "program": "dft"}, "notes": ["HSE06's band edges were sought on its k-mesh, at points where the ground state's bands lie at or near their edges, and where its own levels pointed to a narrower gap. So a place that symmetry doesn't fix is usually taken from those bands, and is only rough.", "The change that spin–orbit coupling makes to the gap is from HSE06 made self-consistent with it.", "Coordinates of k are in the reciprocal axes of the conventional cell."], "values": {"band_gap_eV": 5.17, "gap_type": "indirect", "valence_top_at": "near k = (0.36, 0, 0.35)", "conduction_bottom_at": "near k = (0.18, 0, 0)", "least_direct_gap_eV": 5.31, "least_direct_gap_at": "near k = (0.26, 0, 0.18)", "band_gap_with_spin_orbit_eV": 5.1, "least_direct_gap_with_spin_orbit_eV": 5.22}, "measured": ["Measured on LiTaO3 (R3c): band gap 4.64 eV (optical absorption edge).", "Measured on LiTaO3 (R3c): band gap 4.8 eV.", "Measured on LiTaO3 (R3c): band gap 4.7 eV.", "Measured on LiTaO3 (R3c): smallest direct gap 4.9 eV (298 K)."], "structure": {"cell": {"a": 5.975}, "sites": [["Li", "4a", 0.3757, 0.3757, 0.3757], ["Ta", "4a", 0.084, 0.084, 0.084], ["O", "12b", 0.0061, 0.2781, 0.3512]], "relaxed_in": "r²SCAN", "starting_structure": "a calculated one from the Alexandria database"}, "ground_state": {"method": "r²SCAN", "program": "dft", "energy_above_hull_meV_per_atom": 48, "band_gap_eV": 4.11, "band_gap_with_spin_orbit_eV": 4.03, "magnetic_order": "none"}, "notes_on_the_results": {"notes": ["The remaining notes are on the crystal's structure and ground state.", "The crystal lies 48 meV per atom above another structure of this formula, a measured one (COD 2101846) in space group R3c."], "on_the_method": {"known_error": "In our tests on 35 oxides of early transition metals to which it gave over 4 eV, HSE06's gap was always wider than the measured one, mostly an edge of absorption, by 1.0 eV on average."}}, "run_times": {"this_property": ["HSE06 single point with band energies, 2 runs (20 atoms, bands at 3 k-points): 17 s (3×3×3 k-mesh) and 23 s (32 k-points) on 16 vCPUs (AMD EPYC).", "HSE06+SOC single point with band energies (20 atoms, 3×3×3 k-mesh, bands at 3 k-points): 2.0 min on 16 vCPUs (AMD EPYC).", "Together these used 43 vCPU-minutes."]}}